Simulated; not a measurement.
{"formula": "Pt2InSb", "space_group": "P-6m2", "property": "Mössbauer parameters", "of": {"nucleus": "121Sb"}, "method": {"name": "r²SCAN", "program": "dft", "known_error": "In our tests its isomer shifts missed 16 measured ones by 0.5 mm/s on average, and its quadrupole couplings missed 83 measured ones of various elements, three of them Sb's, by 10% in the median."}, "notes": ["The parameters are for atoms at rest. Velocities are for the γ ray of 37.13 keV. The coupling is eQVzz, for the ground level's tabulated quadrupole moment Q of −543 mb (Stone, IAEA, INDC(NDS)-0833, 2021).", "The isomer shift is against InSb, from the density at the nucleus by a straight line that is fitted to the measured shifts of 16 sites. In our tests that line put InSb itself at +0.47 mm/s, and not at zero. How well it ranks similar crystals hasn't been tested.", "Spin–orbit coupling is left out, which can move the gradients at and beside Pt, In and Sb. In our tests it moved some heavy elements' by next to nothing, and Bi's in Bi₂Se₃ by over half."], "values": {"sites": {"Sb": {"isomer_shift_mm_per_s": 0.04, "quadrupole_coupling_mm_per_s": -0.67, "Vzz_1e21_V_per_m2": 1.53, "asymmetry": 0, "Vzz_axis": "along c"}}}, "structure": {"cell": {"a": 4.145, "c": 5.481}, "sites": [["Pt", "2g", 0, 0, 0.2514], ["In", "1c", "1/3", "2/3", 0], ["Sb", "1f", "2/3", "1/3", 0.5]], "relaxed_in": "r²SCAN", "starting_structure": "a calculated one, made by putting other elements into a structure from the Materials Project or the Crystallography Open Database and relaxing it with the learned potential PET-OMat"}, "ground_state": {"method": "r²SCAN", "program": "dft", "energy_above_hull_meV_per_atom": 0, "magnetic_order": "none"}, "notes_on_the_results": {"notes": ["By Löwdin's projections, Sb's valence shell holds 1.66 s and 3.19 p electrons, of which the p orbital along the axis of Vzz holds 1.04 electrons, and the two across it 1.07 each on average. These counts move charge from anions to cations, so they compare only between sites with like neighbours, and to about 0.03 electron. In our tests an imbalance of under 0.2 electron followed the gradient poorly. In a few test crystals an s electron was worth about −19 mm/s of shift, and a p electron +1."]}, "run_times": {"this_property": ["r²SCAN single point with electric field gradients (4 atoms, 15,309 k-points): 27 s on 16 vCPUs (AMD EPYC).", "r²SCAN single point with electric field gradients (4 atoms, 6,000 k-points): 27 s on 4 vCPUs (AMD EPYC).", "r²SCAN single point (4 atoms, 3,072 k-points): 27 s on 4 vCPUs (AMD EPYC).", "Together these used 11 vCPU-minutes."]}}